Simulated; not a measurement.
{"formula": "BaCaF2", "space_group": "R-3m", "property": "lattice thermal conductivity", "of": {"temperature_K": 600}, "method": {"name": "the phonons' Boltzmann equation with three-phonon, four-phonon and isotope scattering but none by electrons, and wave-like tunnelling between branches, on forces from r²SCAN", "program": "The DFT code, phono3py 4.13 and FourPhonon 1.3, with our own scripts for the force constants", "known_error": "In our tests near 300 K, some in PBEsol, crystals that were too anharmonic for this method or had imaginary modes came out at 0.3 to 4 times the measured value."}, "notes": ["The crystal is taken as perfectly ordered, and any mixing of its elements on one kind of site, as in a solid solution, would usually lower the conductivity, and greatly if their masses differ widely.", "In r²SCAN the crystal has no gap, or one of under 0.1 eV. Heat that electrons carry, which is most of a good metal's, is left out, and so is their scattering of phonons. In our test, InAs, InSb and black phosphorus, whose calculated gaps are under 0.1 eV, came within 13% of their measured conductivities. Cu, TiC and θ-TaN came within 15% of the lattice's part in published calculations that have that scattering, but W was 4 times as high. Al was about 2 to 3.5 times as high as published even without it. TiN, HfN, TaC and NbC, which were checked for their high values, were 4 to 9 times as high as published lattice parts.", "The supercells' electrons are smeared by 0.2 eV, which weakens any anomaly that comes from the Fermi surface.", "Wavevectors q are in the reciprocal axes of the conventional cell."], "caution": "Some of these results are doubtful; see the notes after them.", "structure": {"cell": {"a": 4.392, "c": 18.904}, "sites": [["Ba", "3a", 0, 0, 0], ["Ca", "3b", 0, 0, 0.5], ["F", "6c", 0, 0, 0.3811]], "relaxed_in": "r²SCAN", "starting_structure": "a calculated one from the Alexandria database"}, "values": {"conductivity_W_per_m_K": null}, "ground_state": {"method": "r²SCAN", "program": "dft", "energy_above_hull_meV_per_atom": 65, "magnetic_order": "none"}, "notes_on_the_results": {"notes": ["The conductivity isn't settled, since in displacements as large as thermal motion's at 600 K the cubic forces are 41.2% of the harmonic ones, and we trust force constants of the lattice at rest only up to 30%. Its phonons' widths are on average 5.7% of their frequencies. The fitted force constants give no imaginary phonon.", "The solution itself came to 2.38 W/(m K), as a mean over directions. That and the figures below may be far off, and count as no values. In our tests, crystals that were too anharmonic mostly came out at 0.4 to 0.9 times their measured conductivities, but CuI at 4 times. The force constants were fitted to the forces in 108 randomly displaced supercells, without the long-range forces of Born charges, which need a gap.", "By direction, the solution came to 2.33 W/(m K) in the plane of a and b, and 2.48 along c.", "The heat capacity is 1.55 MJ/(m³ K). In displacements as large as classical thermal motion's, the cubic forces are 41% of the harmonic ones. The strongest bonds set that figure, which says little of a loosely held atom. Over all the modes, most of which carry little heat, the phonons' widths are on average 5.7% of their frequencies, and would be 2.5% without four-phonon scattering. Four-phonon collisions make 15% of the scattering of those that carry the heat.", "Half of the heat is carried by phonons below 39 cm⁻¹, and nine tenths below 89, in a spectrum that reaches 345. Half is carried by free paths of over 27 nm, in modes that hold 0.82% of the heat capacity. Half is carried by phonons that are faster than 2.4 km/s, and half by those that live longer than 9.1 ps. These medians follow whichever modes still carry the heat, so more scattering can raise them.", "By frequency, in steps of 20 cm⁻¹ from zero, the shares of the heat are 22, 31, 21, 14, 5 and 3%, with 4% above 120. By branch, counted from the lowest at each wavevector, the first 6 carry 32, 33, 30, 1, 1 and 1%, and the other 6 together 3%.", "These are the 8 modes with the largest shares of the heat on this mesh of 4,335 wavevectors, each with its number of equivalent wavevectors, its frequency, speed and lifetime, and their joint share: branch 3 at q = (1/17, 0, 0), ×6, 23 cm⁻¹, 4.5 km/s, 40 ps, 4.0%; branch 3 at q = (1/17, 0, 1/5), ×6, 25 cm⁻¹, 4.0 km/s, 62 ps, 3.8%; branch 2 at q = (1/17, 0, 0), ×6, 12 cm⁻¹, 2.6 km/s, 100 ps, 3.3%; branch 3 at q = (0, 0, 1/5), ×2, 16 cm⁻¹, 4.4 km/s, 160 ps, 3.2%; branch 2 at q = (0, 1/17, 1/5), ×6, 14 cm⁻¹, 2.4 km/s, 120 ps, 2.5%; branch 1 at q = (1/17, 0, 0), ×6, 12 cm⁻¹, 2.6 km/s, 63 ps, 2.0%; branch 1 at q = (1/17, 0, 1/5), ×6, 16 cm⁻¹, 2.7 km/s, 58 ps, 1.6%; branch 1 at q = (0, 1/17, 1/5), ×6, 11 cm⁻¹, 1.8 km/s, 120 ps, 1.6%. The modes nearest Γ also stand for the longer waves that the mesh misses, so their shares, and those of the lowest frequencies, depend on the mesh.", "It would be 21% higher without four-phonon scattering, the same with one isotope of each element, and the same by relaxation times, which treat every collision as resisting the flow. Tunnelling between modes gives 4% of it, or 0.11 W/(m K), which is left out of the shares of the heat above. Our own correction for the longest sound waves, which phono3py's mesh samples poorly, gives 10% of the conductivity. In grains of 100 nm, whose walls scatter every phonon, it is 1.62 W/(m K), or 68% as much. That includes 0.10 W/(m K) of tunnelling, which was calculated again with the walls' scattering added to the modes' widths. Of the heat in those grains, tunnelling aside, half is carried below 51 cm⁻¹ and nine tenths below 104, and the lowest three branches carry 92%. With tunnelling, the conductivity within such a grain is 1.65 W/(m K) along a, 1.65 along b and 1.55 along c. Tunnelling isn't calculated again for the mean values without four-phonon scattering and with one isotope of each element, but is held at 0.11 W/(m K).", "By the fitted force constants, the lowest optical mode at Γ is 109 cm⁻¹, moving the atoms mostly perpendicular to c, with 76% of its kinetic energy on Ca and 24% on Ba; and the lowest mode of the waves that double the cell, at q = (0, 1/2, 1), is 46 cm⁻¹, moving the atoms mostly along c, with 77% of its kinetic energy on Ba and 18% on Ca. A mode can be low because its atoms are heavy, so these shares needn't show which atom is held most loosely.", "At 600 K its phonons are strongly damped. Heat then also shifts their frequencies, which is left out, and can change the value by a third or more.", "A separate calculation of its harmonic spectrum, by frozen waves, found no imaginary mode at its own wavevectors.", "The remaining notes are on the crystal's structure and ground state.", "The ground state's bands, in r²SCAN, touch or overlap only slightly, and that functional can close a real gap."]}, "run_times": {"this_property": ["Drawing of randomly displaced supercells: 1 s on 4 vCPUs (Intel Xeon).", "r²SCAN single point, 108 runs: from 6 s (24 atoms, 36 k-points) to 51 s (32 atoms, 72 k-points) on 16 vCPUs, summing to 32 min.", "r²SCAN single point, 4 runs (16 atoms): from 9 s (3×3×3 k-mesh) to 11 s (36 k-points) on 4 vCPUs (AMD EPYC), summing to 41 s.", "phono3py and FourPhonon, phonon Boltzmann transport with three-phonon scattering and randomly sampled four-phonon processes, after a fit of force constants to given forces (4 atoms, 4,335 three-phonon q-points): 4.4 min on 16 vCPUs (Intel Xeon).", "Together these used 9.8 vCPU-hours."]}}